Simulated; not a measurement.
{"formula": "Zr2TiGe2", "space_group": "P4/mbm", "property": "magnetic moments under pressure", "method": {"name": "r²SCAN, from cells of slightly less and more volume with the shape and atoms relaxed, at 0 K", "program": "dft", "known_error": "In our tests of r²SCAN on three strongly magnetic metals, the net moment's fall with pressure was within 12% of the measured one in two of them, but three times too small in YFe₂, and in 29 crystals whose d ln m/d ln V was 1 or more, another meta-GGA found no magnetic order in half, and typically differed by a factor of two in the rest."}, "notes": ["The remaining notes are on the crystal's structure and ground state.", "r²SCAN can give a metal moments that are too large, or that the real one lacks, and can choose the wrong order."], "structure": {"cell": {"a": 6.974, "c": 3.812}, "sites": [["Zr", "4g", 0.1712, 0.6712, 0], ["Ti", "2b", 0, 0, 0.5], ["Ge", "4h", 0.3681, 0.8681, 0.5]], "relaxed_in": "r²SCAN", "starting_structure": "a calculated one from the Alexandria database"}, "values": {"log_moment_slope_with_log_volume": 1.63, "hydrostatic_bulk_modulus_GPa": 133}, "ground_state": {"method": "r²SCAN", "program": "dft", "energy_above_hull_meV_per_atom": 30, "magnetic_order": "antiferromagnetic"}, "notes_on_the_results": {"notes": ["With 2% less and more volume (steps of 0.02 in ln V), and the shape and atoms relaxed, in the same magnetic order, the pressure changes by +2.77 and −2.55 GPa, which is a bulk modulus of 133 GPa. Each 1% of volume changes a by 0.32% and c by 0.35%.", "The integral of the spin density's size, which is 0.32 μB per atom, changes by −3.28% when squeezed and by +3.25% when stretched, so d ln m/d ln V is 1.63."]}, "run_times": {"this_property": ["r²SCAN relaxation in a fixed cell, 5 runs (20 atoms, 250 k-points, spin-polarised): from 29 s (1 step) to 86 s (2 steps) on 16 vCPUs, summing to 4.9 min."]}}